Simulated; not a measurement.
{"formula": "ErNiGe2", "space_group": "Immm", "property": "optical response and colour of a metal", "method": {"name": "r²SCAN", "program": "our DFT code", "known_error": "In our tests on 21 metals, its reflectance near 633 nm missed the measured one by 4 percentage points in the median, but by 19 to 28 in copper, TiN and AuAl₂, and in an earlier test by 38 in VN."}, "notes": ["The spectrum is that of independent particles, without local fields or spin–orbit coupling. The free electrons' damping isn't calculated, but taken as 0.1 eV. The transitions between bands are smeared by 0.1 eV, and their lifetimes, which would smooth peaks and dips, are left out.", "A reflectance is a flat surface's at normal incidence, and the colour is that of its mirror reflection in daylight. They and ε are means over polarisations. The film is free-standing and has that mean ε, and the sunlight is AM1.5G. The sphere is far smaller than the wavelength, and a value for a range is a mean over photon energy.", "The 4f electrons of Er are held in the core, so every transition from or to them is missing.", "The lowest plasmon is taken as the first energy at which ε₁ rises through zero with an ε₂ under 2, or under 5 if that zero is sharp. The strongest peak of energy loss can lie far higher. Over 8 eV ε₁ often grazes zero, so the plasmon can be many eV wide, and another zero could have counted. Its energy hasn't been tested against measurement.", "The remaining notes are on the crystal's structure and ground state.", "Er is calculated as trivalent, with its 4f electrons held in the core, so their moment and levels are left out. Its PAW file is pslibrary's, regenerated with an added f projector that was set by agreement with VASP."], "structure": {"cell": {"a": 4.114, "b": 8.416, "c": 15.811}, "sites": [["Er", "4g", 0, 0.2408, 0], ["Er", "4i", 0, 0, 0.2038], ["Ni", "8l", 0, 0.2498, 0.3521], ["Ge", "4i", 0, 0, 0.421], ["Ge", "4j", 0.5, 0, 0.0769], ["Ge", "8l", 0, 0.3421, 0.1968]], "relaxed_in": "r²SCAN", "starting_structure": "a measured one from the Crystallography Open Database"}, "values": {"unscreened_plasma_energy_of_free_electrons_eV": 4.03, "least_unscreened_plasma_energy_over_polarisations_eV": 2.9, "polarisation_of_plasmon_and_onset": "along a", "lowest_plasmon_eV": 16.8, "interband_onset_eV": null, "reflectance_percent": {"450 nm": 46, "550 nm": 51, "633 nm": 50, "650 nm": 50}, "permittivity_at_633_nm": {"ε1": 4.2, "ε2": 19}, "interband_ε2": {"0.5 eV": 45, "0.75 eV": 24, "1 eV": 21, "1.25 eV": 24, "1.5 eV": 23, "2 eV": 19, "3 eV": 16, "5 eV": 11}, "colour_CIELAB": {"L*": 76, "a*": -2, "b*": 3, "C*": 4}, "sunlight_absorbed_by_an_opaque_piece_percent": 46, "daylight_through_a_10_nm_film_percent": 24, "width_of_hyperbolic_range_eV": 0.0, "absorption_of_a_small_sphere_in_water_um2_per_um3": {"400 to 700 nm": 14, "700 to 1350 nm": 5.7}, "mean_interband_ε2_from_800_to_2500_nm": 25}, "ground_state": {"method": "r²SCAN", "program": "our DFT code", "energy_above_hull_meV_per_atom": 0, "magnetic_order_without_4f_moments": "none"}, "notes_on_the_results": {"notes": ["The free electrons' plasma energy is 4.03 eV (4.6 along a, 2.9 along b and 4.4 along c). The plasmon is given for light polarised along a, where the crystal conducts best. That polarisation's ε₁ first rises through zero at 1.21 eV, but with an ε₂ of 15 that is too damped to count as a plasmon. The lowest zero that is sharp, or has little loss, is the plasmon at 16.80 eV.", "For light polarised along a, the ε₂ of the transitions between bands is already over 1 at 0.3 eV, the lowest energy that is looked at, so no onset is given. A clear window, in which it stays under 1 just above the plasmon, is looked for only where the plasmon lies under 5 eV.", "At 633 nm, depending on the polarisation, it reflects 46% along a, 52% along b and 51% along c, a contrast of 6 points.", "The absorption of a small sphere of it in water has no strong, clear peak between 0.5 and 5 eV, but rises to 47 μm² per μm³ by 5 eV. The sphere's plasmon needs ε₁ near −3.5 and a small ε₂.", "From 0.70 eV to 1.79 eV, ε₁ is negative for one polarisation and positive for another, and that is the widest of several such stretches. But to count as hyperbolic it has to be larger in size than ε₂ in both, and no such range is 0.05 eV wide. Within that stretch it comes nearest at 0.93 eV, where ε is −10 + 18i along a, 12 + 22i along b and −7.2 + 27i along c."]}, "run_times": {"this_property": ["Our DFT code, r²SCAN single point with independent-particle optics (16 atoms, 225 k-points, 237 bands, k·p interpolation between the k-points): 5.6 min on 4 vCPUs (AMD EPYC)."]}}